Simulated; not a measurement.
{"formula": "Fe3Si", "space_group": "Fm-3m", "property": "Raman spectrum", "method": {"name": "harmonic modes at Γ, from force constants by displacements in r²SCAN", "program": "The DFT code, with our own scripts for the modes and their symmetries", "known_error": "In our tests on 8 metals, half of 23 measured Raman lines were met within 2.1%, but three were 13 to 15% off."}, "notes": ["The lines' areas aren't calculated.", "Scattering by magnons is left out.", "The k-points can move a metal's low modes far: in our tests a denser mesh raised one by half in one metal, and made a large imaginary one real in another.", "The remaining notes are on the crystal's structure and ground state.", "A real form can lie above another if it is made at high pressure or temperature. DFT can also misrank two forms, as r²SCAN puts rutile above anatase, and hcp Co above bcc.", "r²SCAN puts the magnetic metals Cr, Fe and Co too low in energy beside many of their compounds, so one that has been made can seem unstable, most of all where that element is among its competing phases.", "r²SCAN can give a metal moments that are too large, or that the real one lacks, and can choose the wrong order."], "caution": "Some of these results are doubtful; see the notes after them.", "values": {"lines_allowed_by_symmetry": 1, "strongest_line_cm-1": 243, "strongest_line_percent_of_area": null, "strongest_line_efficiency_1e-9_per_cm_per_sr": null, "total_efficiency_1e-9_per_cm_per_sr": null, "lines": [{"frequency_cm-1": 243, "symmetry": "T2g", "kinetic_energy_and_motion": "Fe 100%"}], "optical_modes_by_where_symmetry_allows_them": {"Raman": "T2g", "infrared": "2T1u"}}, "structure": {"cell": {"a": 5.621}, "sites": [["Fe", "4a", 0, 0, 0], ["Fe", "8c", 0.25, 0.25, 0.25], ["Si", "4b", 0.5, 0.5, 0.5]], "relaxed_in": "r²SCAN", "starting_structure": "a measured one from the Crystallography Open Database"}, "ground_state": {"method": "r²SCAN", "program": "dft", "energy_above_hull_meV_per_atom": 15, "magnetic_order": "ferromagnetic"}, "notes_on_the_results": {"notes": ["In r²SCAN the crystal has no gap, so any laser would be in resonance.", "A separate calculation of its harmonic spectrum, by frozen waves, found no imaginary mode at its own wavevectors.", "The remaining notes are on the crystal's structure and ground state.", "The crystal lies 15 meV per atom above another structure of this formula, one from our own calculations in space group Pm-3n."]}, "run_times": {"this_property": ["r²SCAN finite-difference Γ-point phonons with their ground state (4 atoms, 17×17×17 k-mesh, spin-polarised): 90 s on 16 vCPUs (AMD EPYC)."]}}